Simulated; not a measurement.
{"formula": "Ba3CoNb2O9", "space_group": "P-3m1", "property": "vacancy", "of": {"defect": "Nb vacancy", "charge": 0}, "method": {"name": "r²SCAN+U (U = 2.3 eV on Co) supercell, relaxed in a fixed cell", "program": "dft", "known_error": ""}, "notes": ["Only the neutral defect was calculated, though in a crystal with a gap a charged one may cost less.", "The remaining notes are on the crystal's structure and ground state.", "In our tests on oxides, the gap in r²SCAN with a U missed measured ones by 0.5 eV on average, and was about as often too wide as too narrow.", "r²SCAN+U can choose the wrong magnetic order, or give one to a crystal that really has none."], "caution": "Some of these results are doubtful; see the notes after them.", "structure": {"cell": {"a": 5.783, "c": 7.114}, "sites": [["Ba", "1a", 0, 0, 0], ["Ba", "2d", "1/3", "2/3", 0.3357], ["Co", "1b", 0, 0, 0.5], ["Nb", "2d", "1/3", "2/3", 0.8227], ["O", "3e", 0.5, 0, 0], ["O", "6i", 0.1722, 0.8278, 0.6753]], "relaxed_in": "r²SCAN+U (U = 2.3 eV on Co)", "starting_structure": "a calculated one from the Materials Project"}, "values": {"formation_energy_with_its_atom_put_in_its_element_eV": null, "element_as": null, "change_of_net_moment_muB": null}, "ground_state": {"method": "r²SCAN+U", "program": "dft", "energy_above_hull_meV_per_atom": 0, "magnetic_order": "antiferromagnetic"}, "notes_on_the_results": {"notes": ["Those differ slightly, which adds to the error of any difference between the runs, and can by itself fail a check.", "Its energy isn't settled. It changes how the orbitals are filled over 5.7 Å away, so the supercell has left the crystal's state. In a supercell of 120 atoms that repeats every 12.3 Å, the calculation gave 12.92 eV for the vacancy, against bcc Nb (space group Im-3m). The cell's net moment changed by 5.00 μB. A lone vacancy's energy in this crystal may be very different, so nothing here counts as a value. A learned potential (PET-OMat) gave DFT its first guess. Five further starting structures for DFT had a new bond or two between the vacancy's anions, or one anion moved into the empty site. Those gave no clearly lower form."]}, "run_times": {"this_property": ["The learned potential PET-OMat, relaxations of a supercell with a vacancy (119 atoms, 1 defect position): 2.3 min on 16 vCPUs (Intel Xeon).", "r²SCAN+U relaxation in a fixed cell (119 atoms, 4 k-points, spin-polarised, 18 steps): 2.6 h on 16 vCPUs (Intel Xeon).", "r²SCAN+U relaxation in a fixed cell, with its SCF unconverged, 2 runs (119 atoms, 4 k-points, spin-polarised): 19 min and 77 min (11 steps) on 16 vCPUs.", "r²SCAN+U single point (30 atoms, 16 k-points, spin-polarised): 31 s on 4 vCPUs (Intel Xeon).", "r²SCAN+U single point, 2 runs (spin-polarised): 29 s (30 atoms, 48 k-points) and 1.8 min (119 atoms, 12 k-points) on 16 vCPUs.", "r²SCAN+U relaxation in a fixed cell, 18 runs (4 k-points, spin-polarised): from 3.5 min (120 atoms, 6 steps) to 34 min (119 atoms, 25 steps) on 16 vCPUs, summing to 4.4 h.", "Together these used 139 vCPU-hours.", "Its runs, timed or not, include those on the perfect crystal, but not any shared ones behind its element's energy."]}}